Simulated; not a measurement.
{"film": "amorphous sp²-bonded BN", "gas": "Ar", "method": "Plane-wave PAW DFT in VASP 6.6.1, at Γ, in fixed periodic cells with one neutral molecule or atom of the gas. The learned potential PET-MAD-S 1.6, with D3, proposed the sites and paths, and chose the optimiser's steps. Any structure here was then relaxed on r²SCAN+rVV10's own forces, with a cutoff of 400 eV and VASP's standard PAW datasets for most non-metals. Those settings also gave the vibrations, and leave multiple bonds such as N₂'s about 1% too long. Energies are single points at those structures, with more accurate datasets and a cutoff of 600 eV, in r²SCAN+rVV10, rev-vdW-DF2, PBE0-D3(BJ) and r²SCAN. The last lacks long-range dispersion, and any of them may prefer another site or path than the first's. Spin is assumed to be absent. Energies have no zero-point or thermal term, unless they say so.", "cells": "The film is modelled by 5 periodic cells, with no surface, which were chosen from 12 for a low energy and a wide gap. Each was built from chosen groups, with no dangling bond, by Wooten, Winer and Weaire's bond switching on our own rough springs, at a chosen 2.1 g/cm³, so its chemistry is assumed, and a deposited film has more defects. The learned potential PET-MAD-S 1.6 then relaxed each, with or without a brief anneal, and kept whichever of 20 or more local disturbances lowered it, and r²SCAN+rVV10 relaxed it to zero stress. This case tried 5 of them, with their atoms relaxed again in VASP.", "check_against_measurements": "This case has no verdict of its own. r²SCAN+rVV10's medians, with zero-point energy, were compared with measurements by marks that were set beforehand. Plain, melt-quenched amorphous SiO₂ passes, against silica glass. For He, Ne, H₂, O₂, Ar and N₂ the barriers to diffusion are off by 0.11 eV (14%) on average, and the permeabilities, at 200 to 1,000 °C, by a factor of 5. With Kr too, the permeabilities' activation energies are off by 0.16 eV (19%). Ar's barriers are too high, and O₂'s and N₂'s too low. SiO₂ of ordinary density that was built by bond switching is too open: its permeabilities are about 30 times too high, and their activation energies just miss their mark of 25%. A looser set of four barriers to diffusion, whose real films may differ from these cells, is off by 44%, and misses its mark of 35%. He's in amorphous ZrSiO₄ is within 1%, and water's is too low by under 10% in SiO₂ and by about a quarter in porous SiCOH, but H₂'s in hydrogenated carbon is six times too high. Against membranes that probably have pores or defects, with no mark, the activation energies of He and H₂ in SiC:H are six to eight times too high, and in the most methylated SiCOH, He's is about 20% too high and CO₂'s a third of the measured one. So a deposited film may pass a gas far more easily than these cells do.", "known_errors": "These are of the barrier to permeation in r²SCAN+rVV10, with percentages of the values' mean size. A case's cells scatter by 0.42 eV (37%) on average, as a standard deviation, so a median of five is itself rough. In cells of 22 films, nearly all of light elements, eight k-points or single points in a second code (our DFT code) each moved it by under 0.01 eV (under 1%) on average. Relaxing at the final settings moved it by 0.02 eV (1%), mostly through one cell that fell by a fifth. In the learned potential, eight copies of the cell with one molecule lowered it by 0.04 eV (3%) on average, and by up to 0.12 eV, in the 20 that converged. A harder search from another seed gave the same value, to 0.03 eV, in 24 of 28 cells, a lower one in two, a higher one in one, and no path in one. ", "film_alone": {"atoms_in_a_cell": {"B": 66, "N": 66}, "density_g_per_cm3": 2.12, "median_gap_at_Γ_eV": {"r²SCAN+rVV10": 2.46, "rev-vdW-DF2": 1.95, "PBE0-D3(BJ)": 4.1, "r²SCAN": 2.49}}, "definitions": "A cell's path is the lowest that was found on which the gas can go on without end, in any one direction, through the periodic film. A window is a narrow place between two voids, and a top is a maximum of the energy along a path. The barrier to permeation is the highest top's energy minus the free gas's, and is negative where the whole path lies below that. The barrier to diffusion is that top's energy minus the cell's lowest site's, for a gas that has come to equilibrium among the sites. The gas has to stay whole, with no new covalent bond, though it may bind to a metal's ion, and H₂O, NH₃, HF and H₂ to any cation. Nothing here includes pinholes, cracks, grain boundaries, pores wider than a cell or transport after a reaction, any of which can carry far more in a real film. The potential searched the windows, dropping any hop in which the gas reacts, and it alone shows that a path joins up. DFT converged those of its tops that could be the highest, and their rivals, and then relaxed to both sides of the highest. A ring is a loop of the film's bonds at that top. The gas is followed in straight lines from the top to the minima on both sides, and may cross the smallest ring well before or after the top, which counts only if that ring is still whole. A larger ring is also named if one was found around the gas at the top. A top's lowest vibration is taken for the one along the path, and is left out. The gas's vibrations are harmonic, with the film held. One whose force constant is negative or under 0.05 eV/Å² is listed as soft, and is raised to that wherever it's used. The film's strain energy is that of its atoms as they stand, with the gas taken away, minus the relaxed film's. Two of the film's atoms count as bonded up to 0.33 Å beyond their covalent radii's sum, but not a metal to a metal, Si or Ge, nor two cations that only share an edge. A bond is listed as broken or made only if their distance also changes by more than 0.5 Å.", "cells_with_a_value": 5, "doubts": ["Some of these results are doubtful; see the notes after them."], "median_barrier_to_permeation_eV": {"r²SCAN+rVV10": 3.42, "rev-vdW-DF2": 3.35, "PBE0-D3(BJ)": 3.27, "r²SCAN": 3.7}, "methods_with_dispersion_agree_on_that": {"on_the_sign": true, "spread_eV": 0.15, "as_a_percent_of_r²SCAN+rVV10's": 4}, "median_barrier_to_diffusion_eV": {"r²SCAN+rVV10": 3.69, "rev-vdW-DF2": 3.59, "PBE0-D3(BJ)": 3.47, "r²SCAN": 3.71}, "r²SCAN+rVV10's_medians_with_the_gas's_zero-point_energy_eV": {"permeation": 3.45, "diffusion": 3.71}, "rough_permeability": {"about": "By transition-state theory at each cell's highest top alone: (kT/h) × (q_top/q_gas) × exp(−E/kT) × L²/(3V) ÷ RT. E is the barrier to permeation with no zero-point energy, L the path's repeat and V the cell's volume. q_top is the partition function of the gas's vibrations there, less the lowest, and q_gas the free ideal gas's in a unit volume, both from the bottoms of their wells. Every method takes r²SCAN+rVV10's vibrations. For a dilute gas, the flux through a film is this times the difference in pressure, divided by the thickness. It leaves out other paths and tops, tunnelling, the film's own motion and any change in the film on heating. It's therefore uncertain by a power of ten at best, and by many where the barrier is high, the film is cold or the cells differ.", "median_log10_of_mol_per_m_s_Pa": {"25 °C": {"r²SCAN+rVV10": -72.2, "rev-vdW-DF2": -71.0, "PBE0-D3(BJ)": -69.8, "r²SCAN": -77.0}, "200 °C": {"r²SCAN+rVV10": -50.7, "rev-vdW-DF2": -50.0, "PBE0-D3(BJ)": -49.2, "r²SCAN": -53.7}, "400 °C": {"r²SCAN+rVV10": -39.8, "rev-vdW-DF2": -39.3, "PBE0-D3(BJ)": -38.7, "r²SCAN": -41.9}}, "r²SCAN+rVV10's_in_each_cell": {"25 °C": [-88.2, -48.3, -72.2, -88.7, -40.2], "200 °C": [-60.9, -35.7, -50.7, -61.2, -30.6], "400 °C": [-47.1, -29.3, -39.8, -47.2, -25.7]}}, "by_cell": {"cell 1": {"search": "The potential tried 64 windows and relaxed 17 hops among 28 sites, in 13,383 force calls. The path repeats after 11.0 Å. DFT was run at 2 of its 5 tops, and at 0 of rival paths.", "highest_top": {"energy_above_the_free_gas_eV": {"r²SCAN+rVV10": 4.34, "rev-vdW-DF2": 4.13, "PBE0-D3(BJ)": 4.21, "r²SCAN": 4.63}, "r²SCAN+rVV10": {"it_is": "a converged saddle", "zero-point_energy_above_the_free_gas's_eV": 0.04, "gas's_wavenumbers_per_cm": [220, 370], "nearest_contacts_Å": "Ar···B 2.32, Ar···N 2.43, Ar···B 2.45, Ar···B 2.54, Ar···B 2.54, Ar···N 2.65", "gas's_Bader_charge": -0.03, "from_its_centre_to_the_untouched_film's_nearest_atom_Å": 2.09, "film's_largest_move_Å": "B 0.55", "film's_strain_energy_eV": 1.9, "film's_bonds_changed": {"made": {"B–N": 2}}, "film's_atoms_within_4_Å_of_that_centre": "B 0.22 -2.16 0.81; N 1.22 2.08 0.31; B 0.06 -1.90 -1.54; B 0.51 0.29 -2.47; B -0.46 2.46 0.48; N -1.28 -2.17 0.80; N -1.82 1.87 0.60; N -1.37 -1.72 -1.67; N 0.68 -2.65 -0.48; N 0.97 -1.11 -2.40; B 1.95 1.86 -1.04; N 1.12 0.65 2.59; N 1.27 -1.86 1.83; N -0.86 0.48 -2.74; B -0.19 1.19 2.70; N 1.45 1.40 -2.31; B 1.58 1.98 1.88; B -1.89 -2.48 -0.56; N -1.50 0.53 2.75; B -1.72 -0.71 -2.64; B -2.38 1.25 1.84; B 1.51 -0.77 2.83; B -2.67 1.98 -0.55; N -0.01 2.62 2.29; B 2.08 -2.73 -0.85; N -0.22 3.50 -0.55; N 2.99 -1.93 -0.05; B 1.05 3.55 0.10; B 2.63 -2.29 1.34; N -2.20 2.46 -1.89; B -1.75 1.67 -2.98; B -1.93 -2.69 2.00"}}, "barrier_to_diffusion_eV": {"r²SCAN+rVV10": 4.62, "rev-vdW-DF2": 4.38, "PBE0-D3(BJ)": 4.4, "r²SCAN": 4.65}, "the_step_across_that_top_in_r²SCAN+rVV10": {"gas's_move_Å": 0.7, "film's_largest_move_Å": 1.1, "top_above_the_minima_on_its_two_sides,_at_the_relaxations'_settings_eV": [0.46, 0.93]}}, "cell 2": {"search": "The potential tried 71 windows and relaxed 8 hops among 14 sites, in 7,481 force calls. The path repeats after 11.0 Å. DFT was run at 2 of its 4 tops, and at 0 of rival paths.", "highest_top": {"energy_above_the_free_gas_eV": {"r²SCAN+rVV10": 2.0, "rev-vdW-DF2": 2.1, "PBE0-D3(BJ)": 1.99, "r²SCAN": 2.26}, "r²SCAN+rVV10": {"it_is": "a converged saddle", "zero-point_energy_above_the_free_gas's_eV": 0.03, "gas's_wavenumbers_per_cm": [130, 330], "nearest_contacts_Å": "Ar···B 2.45, Ar···N 2.46, Ar···N 2.69, Ar···N 2.73, Ar···B 2.89, Ar···B 2.94", "gas's_Bader_charge": -0.02, "from_its_centre_to_the_untouched_film's_nearest_atom_Å": 2.03, "film's_largest_move_Å": "N 0.43", "film's_strain_energy_eV": 0.79, "film's_bonds_changed": "none", "film's_atoms_within_4_Å_of_that_centre": "B -1.11 0.19 -2.18; N 0.35 -0.22 2.42; N -0.61 -1.21 -2.33; N -0.24 1.35 -2.37; B -0.90 0.36 2.72; B 0.99 2.68 0.68; B 0.83 -1.42 -2.44; N 1.67 1.82 1.69; N 1.35 2.64 -0.74; B 1.40 0.79 2.61; B 0.45 -1.64 2.56; N 1.66 -0.27 -2.58; B -2.60 -1.76 0.05; B 0.22 2.62 -1.74; N 0.20 -2.81 1.64; N -1.16 1.77 2.48; B 0.98 0.90 -3.07; N -3.43 -0.57 -0.04; N -2.59 0.25 -2.31; N -2.19 -2.43 1.30; B -1.57 -2.32 -2.20; N -2.52 -2.48 -1.20; B -1.09 -3.44 1.57; N 0.15 3.74 1.28; N 1.50 -2.70 -2.47; B -3.68 -0.19 -1.49; B -0.54 3.12 2.40; N -1.88 -0.43 3.49"}}, "barrier_to_diffusion_eV": {"r²SCAN+rVV10": 1.94, "rev-vdW-DF2": 1.98, "PBE0-D3(BJ)": 1.84, "r²SCAN": 1.91}, "the_step_across_that_top_in_r²SCAN+rVV10": {"gas's_move_Å": 5.5, "film's_largest_move_Å": 0.2, "smallest_ring_found_that_the_gas_passes_through": "B₈N₈", "top_above_the_minima_on_its_two_sides,_at_the_relaxations'_settings_eV": [1.19, 1.98]}}, "cell 3": {"search": "The potential tried 73 windows and relaxed 51 hops among 43 sites, in 26,165 force calls. The path repeats after 15.4 Å. DFT was run at 1 of its 4 tops, and at 0 of rival paths.", "highest_top": {"energy_above_the_free_gas_eV": {"r²SCAN+rVV10": 3.42, "rev-vdW-DF2": 3.35, "PBE0-D3(BJ)": 3.27, "r²SCAN": 3.7}, "r²SCAN+rVV10": {"it_is": "a converged saddle", "zero-point_energy_above_the_free_gas's_eV": 0.03, "gas's_wavenumbers_per_cm": [230, 290], "nearest_contacts_Å": "Ar···B 2.43, Ar···N 2.64, Ar···N 2.67, Ar···B 2.69, Ar···B 2.70, Ar···N 2.71", "gas's_Bader_charge": -0.02, "from_its_centre_to_the_untouched_film's_nearest_atom_Å": 1.28, "film's_largest_move_Å": "B 1.82", "film's_strain_energy_eV": 2.16, "part_of_that_which_stays_once_the_film_is_relaxed_without_the_gas_eV": 1.22, "film's_bonds_changed": {"broken": {"B–N": 1}, "made": {"B–N": 2}}, "film's_atoms_within_4_Å_of_that_centre": "B 0.26 -2.42 -0.06; N -1.89 0.92 1.61; N 0.47 -2.15 -1.52; B -2.62 0.36 0.47; B 2.51 0.61 -0.78; N 1.73 1.76 -1.12; B -1.15 2.11 1.36; N 0.19 2.29 1.63; B 1.50 -1.28 -2.02; N 2.53 -0.78 -1.12; N -1.05 -2.80 0.39; B -1.37 0.13 2.69; N -2.83 -1.06 0.49; N 1.45 -2.79 0.65; B -2.32 -2.27 -0.18; N -3.03 1.37 -0.48; B 0.58 1.72 2.86; B 1.21 2.13 -2.39; N -0.26 0.69 3.42; B 0.97 3.33 1.01; N 3.47 1.17 0.10; N 0.21 1.51 -3.34; B -2.53 2.76 -0.42; N 1.52 -0.84 -3.41; B 3.44 -1.65 -0.42; B 2.87 2.56 -0.20; N -2.26 -0.97 3.00; N -1.97 3.25 0.90; B -3.18 -1.28 1.91; B 0.62 0.20 -3.89; B 0.09 -3.49 -1.94"}}, "barrier_to_diffusion_eV": {"r²SCAN+rVV10": 3.69, "rev-vdW-DF2": 3.59, "PBE0-D3(BJ)": 3.47, "r²SCAN": 3.71}, "the_step_across_that_top_in_r²SCAN+rVV10": {"gas's_move_Å": 7.7, "film's_largest_move_Å": 0.2, "smallest_ring_found_that_the_gas_passes_through": "B₈N₈", "top_above_the_minima_on_its_two_sides,_at_the_relaxations'_settings_eV": [2.32, 1.82]}}, "cell 4": {"search": "The potential tried 72 windows and relaxed 10 hops among 30 sites, in 10,323 force calls. The path repeats after 15.5 Å. DFT was run at 4 of its 8 tops, and at 1 of rival paths.", "highest_top": {"energy_above_the_free_gas_eV": {"r²SCAN+rVV10": 4.38, "rev-vdW-DF2": 4.26, "PBE0-D3(BJ)": 4.4, "r²SCAN": 4.67}, "r²SCAN+rVV10": {"it_is": "a converged saddle", "zero-point_energy_above_the_free_gas's_eV": 0.04, "gas's_wavenumbers_per_cm": [290, 390], "nearest_contacts_Å": "Ar···B 2.42, Ar···B 2.44, Ar···N 2.45, Ar···N 2.47, Ar···B 2.47, Ar···N 2.48", "gas's_Bader_charge": -0.04, "from_its_centre_to_the_untouched_film's_nearest_atom_Å": 1.79, "film's_largest_move_Å": "N 0.69", "film's_strain_energy_eV": 1.44, "film's_bonds_changed": "none", "film's_atoms_within_4_Å_of_that_centre": "B -0.59 1.51 1.81; B 1.82 -1.56 0.48; N 0.94 -2.17 -0.65; N -0.71 2.30 0.55; B 0.96 -1.33 -1.85; N -1.73 0.89 -1.54; N 0.74 1.06 2.33; N 1.22 -1.50 1.85; B -1.73 2.02 -0.55; N 0.05 -0.53 -2.73; B 0.82 -0.37 2.71; B -0.85 0.63 -2.70; B -2.76 -0.08 -1.25; B 0.10 -2.46 1.81; B -0.05 -3.17 -0.38; N 3.07 -1.00 0.05; N -1.23 -2.04 2.31; B 0.31 3.30 0.63; N -1.79 1.30 2.55; B -2.46 -1.85 1.61; B -2.28 -2.49 -0.91; N 2.34 -1.28 -2.34; B 1.73 2.09 2.30; N -2.74 -1.45 -1.82; N 0.08 -3.64 0.98; N -3.77 0.29 -0.29; N -1.19 -3.41 -1.30; N 1.39 3.25 1.54; B 3.34 -1.46 -1.33; B -2.98 0.59 2.44; N -3.34 -0.72 1.88; N 0.03 -0.73 3.88; N -2.87 -2.68 0.47"}}, "barrier_to_diffusion_eV": {"r²SCAN+rVV10": 4.74, "rev-vdW-DF2": 4.6, "PBE0-D3(BJ)": 4.68, "r²SCAN": 4.78}, "the_step_across_that_top_in_r²SCAN+rVV10": {"gas's_move_Å": 4.4, "film's_largest_move_Å": 0.5, "smallest_ring_found_that_the_gas_passes_through": "B₆N₆", "top_above_the_minima_on_its_two_sides,_at_the_relaxations'_settings_eV": [4.55, 1.06]}}, "cell 5": {"search": "The potential tried 71 windows and relaxed 36 hops among 28 sites, in 15,525 force calls. The path repeats after 11.2 Å. DFT was run at 1 of its 2 tops, and at 0 of rival paths.", "highest_top": {"energy_above_the_free_gas_eV": {"r²SCAN+rVV10": 1.52, "rev-vdW-DF2": 1.52, "PBE0-D3(BJ)": 1.49, "r²SCAN": 1.8}, "r²SCAN+rVV10": {"it_is": "a converged saddle", "zero-point_energy_above_the_free_gas's_eV": 0.03, "gas's_wavenumbers_per_cm": [140, 270], "nearest_contacts_Å": "Ar···N 2.53, Ar···N 2.65, Ar···N 2.88, Ar···N 2.90, Ar···B 3.00, Ar···B 3.07", "gas's_Bader_charge": -0.03, "from_its_centre_to_the_untouched_film's_nearest_atom_Å": 2.13, "film's_largest_move_Å": "N 0.45", "film's_strain_energy_eV": 0.76, "film's_bonds_changed": {"made": {"B–N": 1}}, "film's_atoms_within_4_Å_of_that_centre": "N 2.30 0.47 -0.95; N -2.21 -0.60 1.34; N -1.38 0.82 -2.39; N -0.10 -0.72 2.81; B -1.37 -1.25 2.36; B 1.95 0.76 -2.25; B -2.74 -1.38 0.27; B -2.59 0.64 -1.54; N -2.90 -0.78 -1.06; B -2.42 0.56 2.06; B 2.77 1.66 -0.38; B -0.25 0.71 3.17; N 2.32 -2.10 -1.03; N -1.45 1.40 2.64; B 3.05 -0.83 -1.21; N 1.12 1.90 -2.62; B -0.35 1.85 -2.91; B 1.07 -1.58 3.03; N 2.08 2.92 -0.49; B 2.53 -2.70 0.26; B -1.44 -0.20 -3.43; B -2.80 -1.82 -2.08; N -2.69 -2.83 0.54; B 1.54 3.17 -1.82"}}, "barrier_to_diffusion_eV": {"r²SCAN+rVV10": 1.76, "rev-vdW-DF2": 1.69, "PBE0-D3(BJ)": 1.63, "r²SCAN": 1.76}, "the_step_across_that_top_in_r²SCAN+rVV10": {"gas's_move_Å": 6.0, "film's_largest_move_Å": 0.3, "smallest_ring_found_that_the_gas_passes_through": "B₈N₈", "larger_ring_found_around_the_gas_at_the_top": "B₉N₉", "top_above_the_minima_on_its_two_sides,_at_the_relaxations'_settings_eV": [1.42, 1.05]}}}, "notes_on_the_results": {"doubts": ["At cell 1's highest top, the film has settled 0.64 eV below its first form, even with the gas taken out, so that energy counts from the settled film.", "In cell 1, r²SCAN+rVV10 confirmed no saddle at 1 of the path's tops, and slid well aside and below the proposal there, so the value may be too low.", "At cell 5's lowest site, the film has settled 0.81 eV below its first form, even with the gas taken out, so that energy counts from the settled film."]}, "run_times": ["r²SCAN+rVV10 relaxation and vibrations of the free gas, in VASP (1 atoms): 98 s on 16 vCPUs (Intel Xeon).", "single points in r²SCAN+rVV10, then rev-vdW-DF2, then r²SCAN, then PBE0-D3(BJ), in VASP, 18 runs (1 to 133 atoms): 177 to 2,303 s each on 16 vCPUs (AMD EPYC, Intel Xeon).", "r²SCAN+rVV10 relaxation of the film alone, in VASP, 12 runs (132 atoms): 158 to 689 s each on 16 vCPUs (AMD EPYC, Intel Xeon).", "the search for sites and paths with the learned potential PET-MAD-S 1.6, 5 runs (133 atoms): 1,494 to 6,090 s each on 16 vCPUs (AMD EPYC).", "r²SCAN+rVV10 relaxation of the gas at a site, in VASP, 16 runs (133 atoms): 128 to 533 s each on 16 vCPUs (AMD EPYC, Intel Xeon).", "r²SCAN+rVV10 search for the saddle at a top, in VASP, 11 runs (133 atoms): 314 to 1,615 s each on 16 vCPUs (AMD EPYC, Intel Xeon).", "r²SCAN+rVV10 relaxations from both sides of the highest top, in VASP, 5 runs (133 atoms): 1,048 to 1,535 s each on 16 vCPUs (AMD EPYC, Intel Xeon).", "single points in r²SCAN+rVV10, in VASP, 10 runs (132 atoms): 181 to 491 s each on 16 vCPUs (AMD EPYC, Intel Xeon).", "r²SCAN+rVV10 vibrations of the gas in the held film, in VASP, 10 runs (133 atoms): 310 to 683 s each on 16 vCPUs (AMD EPYC, Intel Xeon)."]}